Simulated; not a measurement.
{"formula": "La3Ni6Ga2", "space_group": "Im-3m", "property": "relaxed structure and formation energy", "method": {"name": "r²SCAN", "program": "dft", "known_error": "On alloys and other crystals with few anions or none in our tests, it missed measured formation enthalpies by 0.05 eV per atom and volumes by 1.5% on average. Its competing phases and elements may have used any of our builds. Put on one zero, their energies agreed within 0.13 meV per atom in nine of ten, but about one magnetic run in fifty ended in another state."}, "notes": ["A learned potential took the relaxation's first steps, and DFT finished it. No distortion of lower symmetry was looked for, except any that an order of spins or orbitals brings, so the crystal may be unstable against one.", "The hull is built from a list of measured and predicted phases of these elements, in the same method. Most of those were relaxed by a learned potential and then loosely by DFT, which in a few left the potential's cell as it was.", "In our tests the cohesive energies of 22 transition metals missed by 0.4 eV per atom on average, and a compound carries its elements' errors in proportion.", "The states at the Fermi level are averaged over about 0.1 eV.", "The formation energy is relative to double hcp La, ferromagnetic fcc Ni and α-Ga.", "Our list of phases has no other structure of this formula, so none was compared."], "structure": {"cell": {"a": 9.081}, "sites": [["La", "12e", 0.2909, 0, 0], ["Ni", "24h", 0, 0.3364, 0.3364], ["Ga", "8c", 0.25, 0.25, 0.25]], "relaxed_in": "r²SCAN", "before_relaxation": {"source": "a calculated one from the Alexandria database", "space_group": "Im-3m", "cell": {"a": 9.138}, "sites": [["La", "12e", 0.2891, 0, 0], ["Ni", "24h", 0, 0.3379, 0.3379], ["Ga", "8c", 0.25, 0.25, 0.25]]}}, "values": {"formation_energy_eV_per_atom": -0.395, "energy_above_hull_meV_per_atom": 55, "cohesive_energy_eV_per_atom": 4.52, "band_gap_eV": 0.0, "states_at_fermi_level_per_eV_per_atom": 0.64, "unenhanced_sommerfeld_coefficient_mJ_per_K2_per_mol_of_atoms": 1.52, "density_g_per_cm3": 8.06, "volume_Å3_per_atom": 17.02, "magnetic_order": "none", "dimensions_of_bonding": 3, "is_polar": false, "nearest_neighbours_Å": {"Ni–Ga": 2.53, "La–Ni": 2.83}, "neighbours": {"La": "8 Ni (4 at 2.83 and 4 at 3.08 Å), 4 Ga at 3.23 Å and 5 La (4 at 3.74 and 1 at 3.80 Å)", "Ni": "2 Ga at 2.53 Å, 6 Ni (4 at 2.62 and 2 at 2.97 Å) and 4 La (2 at 2.83 and 2 at 3.08 Å)", "Ga": "6 Ni at 2.53 Å and 6 La at 3.23 Å [icosahedron]"}, "lowest_mixture_of_other_formulas": [{"formula": "LaNiGa", "space_group": "P2_1/c", "share_of_atoms": 0.39, "formation_energy_eV_per_atom": -0.615, "structure_is_from": "the Materials Project"}, {"formula": "LaNi4Ga", "space_group": "Cmmm", "share_of_atoms": 0.312, "formation_energy_eV_per_atom": -0.408, "structure_is_by_analogy": true}, {"formula": "La7Ni16", "space_group": "I-42m", "share_of_atoms": 0.299, "formation_energy_eV_per_atom": -0.278, "structure_is_from": "the Materials Project"}], "energy_above_that_mixture_meV_per_atom": 55}, "notes_on_the_results": {"notes": ["The relaxed crystal is itself among the listed phases, one built by analogy with a form of Pr₃Ni₆Ga₂.", "No lower state came from starting with parallel or opposed spins. The first, coarse run had moments, which died in the relaxation."]}, "run_times": {"relaxation_and_ground_state": ["The learned potential PET-OMat, first guess at the structure, which DFT may not use (22 atoms): 12 s on 4 vCPUs (Intel Xeon).", "r²SCAN single point, 6 runs (22 atoms): from 13 s (5×5×5 k-mesh, light settings) to 1.7 min (5×5×5 k-mesh, spin-polarised, light settings) on 4 vCPUs (Intel Xeon), summing to 4.5 min.", "r²SCAN single point, 7 runs: from 17 s (22 atoms, 7×7×7 k-mesh) to 63 s (22 atoms, 5×5×5 k-mesh, spin-polarised, light settings) on 16 vCPUs (Intel Xeon), summing to 4.3 min.", "r²SCAN relaxation, 2 runs (22 atoms, 5×5×5 k-mesh, spin-polarised, 4 steps): 48 to 52 s each on 16 vCPUs (Intel Xeon).", "r²SCAN single point with band energies (22 atoms, 5×5×5 k-mesh, bands at 39 k-points): 24 s on 16 vCPUs (Intel Xeon).", "Together these used 2.0 vCPU-hours."]}}